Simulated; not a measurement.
{"formula": "Hf3ZrS8", "space_group": "R-3m", "property": "point defect", "of": {"defect": "Nb on Zr's site"}, "method": {"name": "HSE06 supercell at one k-point, with the atoms held where r²SCAN+rVV10 left them after a search in PBEsol, and corrected for its size", "program": "VASP 6.6.1, with our DFT code for the band gap and the permittivities, and pydefect 0.10.1 for the correction"}, "notes": ["Charges from +1 to −3 were calculated, in a supercell of 48 atoms whose images lie 10.3 Å apart. There, at one mean-value k-point, away from Γ, VASP relaxed 20 defect structures with PBEsol, and then, with r²SCAN+rVV10, the best at each charge that the defect held. A relaxation stops, often at its first step in the second functional, once it is predicted to gain under 4 meV more in the first or 8 meV in the second, and that gain is counted. One that runs out of steps may have up to 50 meV left. The size correction (after Kumagai and Oba) uses a static permittivity of 5 to 38 by axis.", "VASP then ran HSE06 on six of the defect's structures and on the perfect cell, with the atoms held. Those are the states that were stable in r²SCAN or might become so, with any other spin that lay lowest in PBEsol but that neither of the two could hold, and the hybrid hasn't tested any other charge. The valence-band top is the perfect cell's highest level, moved by r²SCAN's step from its k-point to the true top, and the gap of 1.7 eV is HSE06's by our DFT code. These values leave out spin–orbit coupling, which hardly changes the ground state's gap.", "Where Nb has a partly filled d or f shell, its levels are less sure, since its structures and spins come from semilocal functionals, and a hybrid too can misplace such a shell.", "Each charge's spin was chosen at a k-point that splits degenerate levels, and in PBEsol unless another came close there, so a higher one may be the true one. Only the nearest neighbours are listed, so longer bonds may be left out.", "The remaining notes are on the crystal's structure and ground state.", "The gap in r²SCAN+rVV10 is typically 20 to 30% too narrow, by our tests."], "values": {"host_band_gap_eV": 1.7, "stable_charges": [1, 0, -1], "transition_levels": [{"charges": "+1/0", "above_valence_band_eV": 1.03, "below_conduction_band_eV": 0.67}, {"charges": "0/-1", "above_valence_band_eV": 1.58, "below_conduction_band_eV": 0.12}]}, "structure": {"cell": {"a": 7.289, "c": 18.011}, "sites": [["Hf", "9d", 0.5, 0, 0.5], ["Zr", "3b", 0, 0, 0.5], ["S", "6c", 0, 0, 0.2463], ["S", "18h", 0.1653, 0.8347, 0.0868]], "relaxed_in": "r²SCAN+rVV10", "starting_structure": "a calculated one from the Alexandria database"}, "ground_state": {"method": "r²SCAN+rVV10", "program": "our DFT code", "energy_above_hull_meV_per_atom": 8, "magnetic_order": "none"}, "notes_on_the_results": {"notes": ["As the Fermi level rises through the gap, the defect's charge goes from +1 to 0, then −1. (+1/0) lies 1.03 eV above the valence-band top and 0.67 eV below the conduction-band bottom. (0/−1) lies 1.58 eV above the valence-band top and 0.12 eV below the conduction-band bottom.", "Counting from the valence-band top, the study from r²SCAN+rVV10's energies, in the same gap, has (+1/0) at 1.09 eV; (0/−1) unsettled at 1.60 eV. That study's energy at a charge of 0 isn't plain r²SCAN's, whose self-interaction tends to spread a carrier. The trapped electron's energy is taken from its orbital, as calculated in the same structure without that carrier.", "At a charge of +1, it has 6 S at 2.48 Å, where Zr had 6 S at 2.56 Å. At a charge of 0, with one unpaired electron and 83% of the atoms' spin on one Nb, it has 6 S at 2.48 to 2.53 Å, where Zr had 6 S at 2.56 Å. At a charge of −1, with two unpaired electrons and 82% of the atoms' spin on one Nb, it has 6 S at 2.54 to 2.59 Å, where Zr had 6 S at 2.56 Å.", "In HSE06 some of the charge is in a band at a charge of −3, so that state is left out.", "With self-interaction taken out, the study in r²SCAN traps an electron 0.61 eV from the conduction-band bottom, at a charge of 0. Methods can differ by half an eV or more on such a carrier, even on one structure."], "on_the_method": {"known_error": "Twenty donors' levels were 0.13 eV from measured ones on average, but the eight deeper than 0.1 eV were 0.3 off and the worst 1.2."}}, "run_times": {"this_property": ["Our DFT code, r²SCAN single point, 2 runs (12 atoms): 9 s (50 k-points) and 12 s (5×5×5 k-mesh) on 4 vCPUs (AMD EPYC).", "Our DFT code, r²SCAN single point with band energies, 2 runs (12 atoms, 50 k-points): 11 s (bands at 11 k-points) and 16 s (bands at 33 k-points) on 4 vCPUs (AMD EPYC).", "Our DFT code, HSE06 single point with band energies (12 atoms, 4×4×4 k-mesh, bands at 1 k-point): 67 s on 16 vCPUs (AMD EPYC).", "Our DFT code, r²SCAN single point with band energies (12 atoms, 4×4×4 k-mesh, bands at 4 k-points): 7 s on 4 vCPUs (AMD EPYC).", "Our DFT code, r²SCAN DFPT Γ-point phonons, permittivity and Born charges with their ground state (12 atoms, 108 k-points, 6×6×6 k-mesh for the density and further k-points of its own for the field's response): 78 s on 16 vCPUs (AMD EPYC).", "pydefect, finite-size charge corrections, 32 runs: 2 to 5 s each on 4 vCPUs (AMD EPYC), summing to 92 s.", "Its runs, timed or not, include those on the perfect crystal, and the semilocal search for the defect's structures."]}}